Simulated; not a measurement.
{"formula": "LaYO3", "space_group": "Pnma", "property": "point defect", "of": {"defect": "O vacancy", "site": ["O", "8d", 0.1937, 0.569, 0.692]}, "method": {"name": "HSE06 supercell at one k-point, with the atoms relaxed from where r²SCAN left them after a search in PBEsol, and corrected for its size, with r²SCAN's changes of energy in a larger supercell of 200 atoms", "program": "VASP 6.6.1, with our DFT code for the band gap and the permittivities, and pydefect 0.10.1 for the correction", "known_error": "Seven anion vacancies' levels were 0.5 eV from measured ones on average; those tests had no larger supercell and no relaxation in the hybrid."}, "notes": ["The remaining notes are on the crystal's structure and ground state.", "The gap in r²SCAN is typically 20 to 30% too narrow, by our tests."], "caution": "Some of these results are doubtful; see the notes after them.", "structure": {"cell": {"a": 6.089, "b": 8.526, "c": 5.884}, "sites": [["La", "4c", 0.049, 0.25, 0.4843], ["Y", "4a", 0, 0, 0], ["O", "4c", 0.4405, 0.25, 0.6296], ["O", "8d", 0.1937, 0.569, 0.692]], "relaxed_in": "r²SCAN", "starting_structure": "a calculated one from the Materials Project"}, "values": {"host_band_gap_eV": 6.33, "stable_charges": [2, 1, 0, -1, -2], "further_charges_may_be_stable": true, "transition_levels": [{"charges": "+2/+1", "above_valence_band_eV": 3.31, "below_conduction_band_eV": 3.02}, {"charges": "+1/0", "above_valence_band_eV": 4.28, "below_conduction_band_eV": 2.05}, {"charges": "0/-1", "above_valence_band_eV": 5.36, "below_conduction_band_eV": 0.97}, {"charges": "-1/-2", "above_valence_band_eV": 5.56, "below_conduction_band_eV": 0.77}], "capture_of_a_carrier": {"charge_before": 1, "captures": "hole", "zero_phonon_line_eV": 3.31, "relaxation_energy_eV": 0.96, "mean_phonon_energy_meV": 47, "huang_rhys_factor": 20.4, "classical_barrier_to_nonradiative_capture_eV": 1.44, "emission_peak_if_radiative_eV": 2.35, "emission_width_at_300_K_eV": 0.59}}, "ground_state": {"method": "r²SCAN", "program": "our DFT code", "energy_above_hull_meV_per_atom": 16, "magnetic_order": "none"}, "notes_on_the_results": {"notes": ["Charges from +2 to −4 were calculated, in a supercell of 80 atoms whose images lie 11.8 Å apart. There, at one mean-value k-point, away from Γ, VASP relaxed 38 defect structures with PBEsol, and then, with r²SCAN, the best at each charge that the defect held. A relaxation stops, often at its first step in the second functional, once it is predicted to gain under 4 meV more in the first or 8 meV in the second, and that gain is counted. One that runs out of steps may have up to 50 meV left. The size correction (after Kumagai and Oba) uses a static permittivity of 29 to 58 by axis. Each of two sites of O had its own search through the charges. The numbers here are for the site O2, on which the defect costs least in r²SCAN, to within 0.1 eV, in mid-gap.", "VASP then relaxed the perfect cell and seven of the defect's structures in HSE06, on the same lattice. The perfect cell's atoms moved by up to 0.02 Å, which gained 0.00 eV, and the defect's structures were given the same moves beforehand. The valence-band top is the perfect cell's highest level, moved by r²SCAN's step from its k-point to the true top. The gap of 6.33 eV is HSE06's by our DFT code on r²SCAN's structure, plus the 0.02 eV by which relaxing widened it at the cell's k-point.", "The study in r²SCAN has these doubts. A charge more negative than −2 would be unusual for this defect, and isn't counted. Whether a charge more negative than −2 is stable isn't known, since that turns on an energy that this method can't give. The hybrid started only from its structures, so a level beside a charge of −3 isn't settled here either.", "With r²SCAN, VASP also relaxed the states that are stable or nearly so in a larger supercell, of 200 atoms whose images lie 15.8 Å apart, and corrected them likewise. That changed their energies by −0.03 eV at +2, −0.02 eV at +1, +0.01 eV at 0, +0.02 eV at −1, −0.04 eV at −2, +0.07 eV at −3 and −0.10 eV at −4. HSE06 wasn't run in that cell, and its energies at those charges are given the same changes. A still larger cell might move a level by up to as much again, either way.", "As the Fermi level rises through the gap, the defect's charge seems to go from +2 to +1, then 0, then −1, then −2, then −3, then −4. (+2/+1) lies 3.31 eV above the valence-band top and 3.02 eV below the conduction-band bottom. (+1/0) lies 4.28 eV above the valence-band top and 2.05 eV below the conduction-band bottom. (0/−1) lies 5.36 eV above the valence-band top and 0.97 eV below the conduction-band bottom. (−1/−2) lies 5.56 eV above the valence-band top and 0.77 eV below the conduction-band bottom. (−2/−3) isn't settled, and came out 5.67 eV above the valence-band top and 0.66 eV below the conduction-band bottom. (−3/−4) isn't settled, and came out 5.75 eV above the valence-band top and 0.58 eV below the conduction-band bottom.", "Counting from the valence-band top, the study from r²SCAN's energies, in HSE06's gap of 6.31 eV on r²SCAN's structure, has (+2/+1) at 3.27 eV; (+1/0) at 4.28 eV; (0/−1) at 5.31 eV; (−1/−2) at 5.48 eV; (−2/−3) at 5.61 eV; (−3/−4) at 5.78 eV. Not all of that study's levels are settled.", "At a charge of +2, its 2 nearest Y (at first 2.25 Å away) move about 0.25 Å outwards, and its nearest La (at first 2.37 Å away) moves about 0.3 Å outwards. At a charge of +1, with one unpaired electron and 62% of the atoms' spin on two Y and one La, its 2 nearest Y (at first 2.25 Å away) move about 0.15 Å outwards, and its nearest La (at first 2.37 Å away) moves about 0.15 Å outwards. At a charge of 0, its 2 nearest Y (at first 2.25 Å away) move about 0.05 Å outwards, and its nearest La (at first 2.37 Å away) moves about 0.05 Å outwards. At a charge of −1, with one unpaired electron and 77% of the atoms' spin on three La and two Y, its 2 nearest Y (at first 2.25 Å away) move about 0.15 Å inwards, and its nearest La (at first 2.37 Å away) moves about 0.15 Å outwards. At a charge of −2, with two unpaired electrons and 67% of the atoms' spin on two Y and two La, its 2 nearest Y (at first 2.25 Å away) move about 0.25 Å inwards, and its nearest La (at first 2.37 Å away) moves about 0.2 Å outwards.", "The defect's own relaxation in HSE06 gained 0.03 eV at +2, 0.01 eV at +1, 0.01 eV at 0, 0.02 eV at −1, 0.03 eV at −2, 0.02 eV at −3 and 0.05 eV at −4.", "At a charge of +1 the defect can capture a hole from the valence-band top, which frees 3.31 eV. The atoms then move, by 3.5 amu^½ Å in mass-weighted distance, and give 0.96 eV to phonons, so the emission peaks at 2.35 eV. Of that relaxation, 0.34 eV is the correction for the cell's size, mostly for the ions' polarisation beyond it. The motion and its forces are only those within the cell. By the forces that set off that motion, the phonons' mean energy is 47 meV, and so the Huang–Rhys factor is 20. That makes the band 0.50 eV wide at half its height in the cold, and 0.59 eV at 300 K. The two states' parabolas cross 1.4 eV up, which is the classical barrier to capture without light. Any error in HSE06's gap passes into these energies. Stiff modes rule the phonons' mean energy, so the Huang–Rhys factor is a lower bound. In our one test, HSE06 put the emission of C in GaN 0.6 eV too low.", "Much of the conduction-band bottom lies on La, whose 4f levels r²SCAN misplaces, so the defect's levels are less sure than usual. At a charge of −3 or −4 the defect has more electrons than its kind usually holds. The extra electrons may be trapped on the host's atoms beside it, and no run shows whether they would be lower if trapped far away.", "The levels on the other site are only for information, and are from r²SCAN's energies in the first supercell, counted from HSE06's valence-band top. On O1 it costs 0.03 eV less in mid-gap, and has (+2/+1) at 3.27 eV; (+1/0) at 4.35 eV; (0/−1) at 5.35 eV; (−1/−2) at 5.52 eV; (−2/−3) at 5.65 eV; (−3/−4) at 5.86 eV.", "Each charge's spin was chosen at a k-point that splits degenerate levels, and in PBEsol unless another came close there, so a higher one may be the true one. An element's sites are numbered in the order in which the structure lists them.", "The charge −1 is stable by only 0.10 eV, which is within this method's error, so it may not be stable at all. HSE06 often makes so wide a gap too narrow, by a few tenths of an eV or, in the widest, by over 2 eV, so levels may lie further from one edge or both than is given, and one just inside the true gap may be missed."]}, "run_times": {"this_property": ["Our DFT code, r²SCAN single point (20 atoms, 36 k-points): 6 s on 4 vCPUs (AMD EPYC 9R45).", "Our DFT code, HSE06 single point with band energies (20 atoms, 24 k-points, bands at 8 k-points): 1.9 min on 16 vCPUs (AMD EPYC).", "Our DFT code, r²SCAN single point with band energies (20 atoms, 64 k-points, bands at 4 k-points): 11 s on 4 vCPUs (AMD EPYC).", "Our DFT code, r²SCAN DFPT Γ-point phonons, permittivity and Born charges with their ground state (20 atoms, 36 k-points, further k-points of its own for the field's response): 5 s on one H100 GPU.", "pydefect, finite-size charge corrections, 62 runs: 1 to 4 s each on 4 vCPUs, summing to 2.3 min.", "Its runs, timed or not, include those on the perfect crystal, and the semilocal search for the defect's structures."]}}